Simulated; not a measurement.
{"formula": "Ba3CaTc2N6", "space_group": "P-3m1", "property": "electric field gradients and quadrupole couplings", "method": {"name": "r²SCAN", "program": "dft", "known_error": "In our tests on 74 crystals, 83 quadrupole couplings of various elements lay typically 10% from the measured ones, and within 25% four times in five, though small ones can be far off."}, "notes": ["The gradients are for atoms at rest. Vzz is the tensor's principal value of largest size. A coupling is the size of eQVzz/h, for the isotope's tabulated quadrupole moment Q (Stone, IAEA, INDC(NDS)-0833, 2021). A site's number counts its element's sites in the structure's order.", "The remaining notes are on the crystal's structure and ground state.", "The gap in r²SCAN is typically 20 to 30% too narrow, by our tests."], "values": {"sites": {"Ba1": {"Vzz_1e21_V_per_m2": -12.2, "asymmetry": 0.0, "isotope": "137Ba", "quadrupole_coupling_size_MHz": 69.5, "highest_NQR_line_MHz": 34.8}, "Ba2": {"Vzz_1e21_V_per_m2": 5.62, "asymmetry": 0.0, "isotope": "137Ba", "quadrupole_coupling_size_MHz": 32.1, "highest_NQR_line_MHz": 16.0}, "Ca": {"Vzz_1e21_V_per_m2": -2.48, "asymmetry": 0.0, "isotope": "43Ca", "quadrupole_coupling_size_MHz": 2.45, "highest_NQR_line_MHz": 0.525}, "Tc": {"Vzz_1e21_V_per_m2": 16.9, "asymmetry": 0.0, "isotope": "99Tc", "quadrupole_coupling_size_MHz": 52.8, "highest_NQR_line_MHz": 8.8}, "N": {"Vzz_1e21_V_per_m2": 5.83, "asymmetry": 0.31, "Vzz_axis": "at 79° to its shortest bond (to Tc)", "isotope": "14N", "quadrupole_coupling_size_MHz": 2.88, "highest_NQR_line_MHz": 2.38}}}, "structure": {"cell": {"a": 6.249, "c": 7.242}, "sites": [["Ba", "1a", 0, 0, 0], ["Ba", "2d", "1/3", "2/3", 0.299], ["Ca", "1b", 0, 0, 0.5], ["Tc", "2d", "1/3", "2/3", 0.7639], ["N", "6i", 0.1733, 0.8267, 0.7147]], "relaxed_in": "r²SCAN", "starting_structure": "a calculated one from the Alexandria database"}, "ground_state": {"method": "r²SCAN", "program": "dft", "energy_above_hull_meV_per_atom": 0, "magnetic_order": "none"}, "notes_on_the_results": {"notes": ["By Löwdin's projections, N's p orbital along the axis of Vzz holds 1.22 electrons, and the two across it 1.43 each on average. These counts move charge from anions to cations, so they compare only between sites with like neighbours, and to about 0.03 electron. In our tests such counts followed large changes of a gradient, but not always those of about 10%."]}, "run_times": {"this_property": ["r²SCAN single point with electric field gradients (12 atoms, 144 k-points): 23 s on 4 vCPUs (Intel Xeon).", "r²SCAN single point (12 atoms, 144 k-points): 30 s on 4 vCPUs (Intel Xeon).", "Together these used 3.5 vCPU-minutes."]}}